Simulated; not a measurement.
{"formula": "ZrSbSe4", "space_group": "C2/m", "property": "Bader charges", "method": {"name": "r²SCAN+rVV10, with Bader's analysis of the density", "program": "our DFT code", "known_error": "In our tests on over 100 crystals, our DFT code's and VASP's mean charges of an element differed by 0.01 e in the median, and by about 0.3 e at most, in perchlorates, where our DFT code's match a calculation with all the electrons."}, "notes": ["Sites are numbered by element in the order of the structure's list, and are given only where an element's atoms differ by 0.05 e or more.", "A Bader charge is not an oxidation state: in a salt it's usually smaller, and in an alloy it also counts how the atoms share the space.", "Our own script averages the atoms' charges, and gives any maximum of the density on a bond between two like atoms of a non-metal or metalloid to those atoms.", "Electrons between the atoms, as in an electride, count as an atom's unless the density has a maximum there.", "The values leave out spin–orbit coupling."], "values": {"mean_charges_e": {"Zr": 2.03, "Sb": 1.15, "Se": -0.79}, "charges_of_unlike_sites_e": {"Se1": -0.7, "Se2": -0.88}, "mean_basin_volumes_Å3": {"Zr": 13.5, "Sb": 19.3, "Se": 32.0}}, "structure": {"cell": {"a": 12.607, "b": 3.807, "c": 6.781, "beta": 99.13}, "sites": [["Zr", "2a", 0, 0, 0], ["Sb", "2d", 0, 0.5, 0.5], ["Se", "4i", 0.1278, 0, 0.3607], ["Se", "4i", 0.3753, 0, 0.128]], "relaxed_in": "r²SCAN+rVV10", "starting_structure": "a calculated one from the Alexandria database"}, "ground_state": {"method": "r²SCAN+rVV10", "program": "our DFT code", "energy_above_hull_meV_per_atom": 69, "magnetic_order": "none"}, "run_times": {"this_property": ["Our DFT code, r²SCAN+rVV10 single point with Bader charges (6 atoms, 588 k-points): 12 s on 16 vCPUs (AMD EPYC)."]}}